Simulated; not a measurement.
{"formula": "PtAlIrO6", "space_group": "P-31c", "property": "plasma frequency and Fermi velocity", "method": {"name": "r²SCAN", "program": "The DFT code and BoltzTraP2 26.3.1", "known_error": "In our tests on 28 metals, its plasma frequencies missed the measured ones by 13% in the median and were mostly too high, most of all in the magnets Fe and FeSn, at 1.7 and 2.6 times the measured."}, "notes": ["BoltzTraP2 interpolated the bands from 2736 irreducible k-points. The sums over the Fermi surface are at 300 K, without spin–orbit coupling. The plasma frequency is Drude's, unscreened. All electrons are taken to have one mean free path λ, which isn't calculated. Correlations that make electrons heavier are left out.", "These are the figures of the magnetic order that is given, and can change much with that order.", "The remaining notes are on the crystal's structure and ground state.", "Without a U, r²SCAN can turn an insulating oxide or halide with moments into a metal.", "The magnetic orders were compared without spin–orbit coupling, which is strong on Ir, and can change which is lowest.", "r²SCAN can give a metal moments that are too large, or that the real one lacks, and can choose the wrong order."], "caution": "The crystal's structure or ground state is in some doubt; see the notes after the results.", "structure": {"cell": {"a": 4.941, "c": 8.453}, "sites": [["Pt", "2b", 0, 0, 0], ["Al", "2c", "1/3", "2/3", 0.25], ["Ir", "2d", "2/3", "1/3", 0.25], ["O", "12i", 0.0119, 0.3519, 0.1283]], "relaxed_in": "r²SCAN", "starting_structure": "a calculated one from the Alexandria database"}, "values": {"plasma_frequency_eV": 1.7, "rms_fermi_velocity_1e5_m_per_s": 1.78, "resistivity_times_mean_free_path_1e-16_ohm_m2": 33.2, "lowest_plasma_frequency_eV": 1.4, "highest_plasma_frequency_eV": 2.17, "resistivity_times_mean_free_path_along_best_axis_1e-16_ohm_m2": 21.4, "resistivity_times_mean_free_path_along_worst_axis_1e-16_ohm_m2": 45.7, "spin_polarisation_of_current_percent": -100}, "ground_state": {"method": "r²SCAN", "program": "dft", "energy_above_hull_meV_per_atom": 84, "magnetic_order": "ferromagnetic"}, "notes_on_the_results": {"notes": ["The plasma frequency is 1.40 eV in the ab plane and 2.17 along c, with a root mean square of 1.70.", "The resistivity times λ is 45.7 × 10⁻¹⁶ Ω m² in the ab plane and 21.4 along c, with a harmonic mean of 33.2.", "The mean plasma frequency is 0.07 eV for the majority spin and 1.69 eV for the minority spin, which add in squares. In these sums the two spins have 0.00 and 0.34 states per eV and atom. With one relaxation time, the current's spin polarisation is 100%, in favour of the minority spin.", "The remaining notes are on the crystal's structure and ground state.", "The Ir ions lie on a symmetry axis and, by a rough count from the net moment, may have their d level partly filled. Uniform strains that split it led to no clearly lower state, but no run started from a Jahn–Teller distortion that alternates from ion to ion. So r²SCAN could have missed a gap that needs such a distortion, or an order of the orbitals or charges.", "Spin–orbit coupling takes the ground state's density of states at the Fermi level from 0.33 to 0.26 per eV per atom."]}, "run_times": {"this_property": ["r²SCAN single point with band energies, 14 runs (18 atoms, 600 k-points, spin-polarised): from 15 s (bands at 72 k-points) to 48 s (bands at 320 k-points) on 16 vCPUs (AMD EPYC), summing to 7.5 min.", "BoltzTraP2, band interpolation and Boltzmann transport, 5 runs (18 atoms, 11 bands): from 6 s (72 irreducible k-points) to 64 s (2,736 irreducible k-points) on 4 vCPUs (AMD EPYC), summing to 95 s.", "Together these used 2.1 vCPU-hours."]}}